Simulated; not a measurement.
{"formula": "Ta3Ga2N", "space_group": "P4_132", "property": "plasma frequency and Fermi velocity", "method": {"name": "r²SCAN", "program": "The DFT code and BoltzTraP2 26.3.1", "known_error": "In our tests on 28 metals, its plasma frequencies missed the measured ones by 13% in the median and were mostly too high, most of all in the magnets Fe and FeSn, at 1.7 and 2.6 times the measured."}, "notes": ["BoltzTraP2 interpolated the bands from 408 irreducible k-points. The sums over the Fermi surface are at 300 K, without spin–orbit coupling. The plasma frequency is Drude's, unscreened. All electrons are taken to have one mean free path λ, which isn't calculated. Correlations that make electrons heavier are left out."], "structure": {"cell": {"a": 6.98}, "sites": [["Ta", "12d", 0.125, 0.2041, 0.4541], ["Ga", "8c", 0.0689, 0.0689, 0.0689], ["N", "4a", 0.375, 0.375, 0.375]], "relaxed_in": "r²SCAN", "starting_structure": "a calculated one from the Alexandria database"}, "values": {"plasma_frequency_eV": 1.89, "rms_fermi_velocity_1e5_m_per_s": 2.67, "resistivity_times_mean_free_path_1e-16_ohm_m2": 41.0}, "ground_state": {"method": "r²SCAN", "program": "dft", "energy_above_hull_meV_per_atom": 52, "magnetic_order": "none"}, "notes_on_the_results": {"notes": ["On their own k-mesh, these sums have 0.27 states per eV and atom at the Fermi level."]}, "run_times": {"this_property": ["r²SCAN single point with band energies, 9 runs (24 atoms, 128 k-points): from 12 s (bands at 19 k-points) to 1.9 min (bands at 320 k-points) on 16 vCPUs (AMD EPYC), summing to 11 min.", "BoltzTraP2, band interpolation and Boltzmann transport, 5 runs (24 atoms, 9 bands): from 3 s (84 irreducible k-points) to 9 s (408 irreducible k-points) on 4 vCPUs (AMD EPYC), summing to 25 s.", "Together these used 2.9 vCPU-hours."]}}